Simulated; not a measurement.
{"formula": "HfTiIn2", "space_group": "P4/mmm", "property": "plasma frequency and Fermi velocity", "method": {"name": "r²SCAN", "program": "The DFT code and BoltzTraP2 26.3.1", "known_error": "In our tests on 28 metals, its plasma frequencies missed the measured ones by 13% in the median and were mostly too high, most of all in the magnets Fe and FeSn, at 1.7 and 2.6 times the measured."}, "notes": ["BoltzTraP2 interpolated the bands from 1482 irreducible k-points. The sums over the Fermi surface are at 300 K, without spin–orbit coupling, averaged over magnetic domains. The plasma frequency is Drude's, unscreened. All electrons are taken to have one mean free path λ, which isn't calculated. Correlations that make electrons heavier are left out.", "These are the figures of the magnetic order that is given, and can change much with that order.", "The remaining notes are on the crystal's structure and ground state.", "r²SCAN can give a metal moments that are too large, or that the real one lacks, and can choose the wrong order."], "caution": "The crystal's structure or ground state is in some doubt; see the notes after the results.", "values": {"plasma_frequency_eV": 3.44, "rms_fermi_velocity_1e5_m_per_s": 4.32, "resistivity_times_mean_free_path_1e-16_ohm_m2": 20.0, "lowest_plasma_frequency_eV": 2.53, "highest_plasma_frequency_eV": 3.82, "resistivity_times_mean_free_path_along_best_axis_1e-16_ohm_m2": 16.4, "resistivity_times_mean_free_path_along_worst_axis_1e-16_ohm_m2": 35.9}, "structure": {"cell": {"a": 3.052, "c": 8.741}, "sites": [["Hf", "1a", 0, 0, 0], ["Ti", "1b", 0, 0, 0.5], ["In", "2h", 0.5, 0.5, 0.2583]], "relaxed_in": "r²SCAN", "starting_structure": "a calculated one from the Alexandria database"}, "ground_state": {"method": "r²SCAN", "program": "dft", "energy_above_hull_meV_per_atom": 7, "magnetic_order": "antiferromagnetic"}, "notes_on_the_results": {"notes": ["The plasma frequency is 3.82 eV in the ab plane and 2.53 along c, with a root mean square of 3.44. On their own k-mesh, these sums have 0.49 states per eV and atom at the Fermi level.", "The resistivity times λ is 16.4 × 10⁻¹⁶ Ω m² in the ab plane and 35.9 along c, with a harmonic mean of 20.0.", "The remaining notes are on the crystal's structure and ground state.", "In its magnetic order, a distortion strains the crystal by up to 0.3%, which is averaged out in the structure that is given."]}, "run_times": {"this_property": ["r²SCAN single point with band energies, 8 runs (8 atoms, 1,280 k-points, spin-polarised): from 26 s (bands at 90 k-points) to 46 s (bands at 741 k-points) on 16 vCPUs (AMD EPYC), summing to 4.9 min.", "BoltzTraP2, band interpolation and Boltzmann transport, 4 runs (8 atoms, 18 bands): from 8 s (90 irreducible k-points) to 23 s (1,482 irreducible k-points) on 4 vCPUs (AMD EPYC), summing to 52 s.", "Together these used 82 vCPU-minutes."]}}